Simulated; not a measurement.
{"formula": "CoO2H", "space_group": "R-3m", "property": "Bader charges", "method": {"name": "r²SCAN+U (U = 2.3 eV on Co), with Bader's analysis of the density", "program": "our DFT code", "known_error": "In our tests on over 100 crystals, our DFT code's and VASP's mean charges of an element differed by 0.01 e in the median, and by about 0.3 e at most, in perchlorates, where our DFT code's match a calculation with all the electrons."}, "notes": ["A Bader charge is not an oxidation state: in a salt it's usually smaller, and in an alloy it also counts how the atoms share the space.", "Our own script averages the atoms' charges, and gives any maximum of the density on a bond between two like atoms of a non-metal or metalloid to those atoms.", "The remaining notes are on the crystal's structure and ground state.", "A real form can lie above another if it is made at high pressure or temperature. DFT can also misrank two forms, as r²SCAN puts rutile above anatase, and hcp Co above bcc.", "In a compound of low-spin Fe, Co or Ni without moments, the gap in r²SCAN+U can be too wide as well as too narrow."], "caution": "The crystal's structure or ground state is in some doubt; see the notes after the results.", "structure": {"cell": {"a": 2.849, "c": 12.951}, "sites": [["Co", "3a", 0, 0, 0], ["O", "6c", 0, 0, 0.4074], ["H", "3b", 0, 0, 0.5]], "relaxed_in": "r²SCAN+U (U = 2.3 eV on Co)", "starting_structure": "a calculated one from the Materials Project"}, "values": {"mean_charges_e": {"Co": 1.53, "O": -1.09, "H": 0.65}, "mean_basin_volumes_Å3": {"Co": 7.3, "O": 11.0, "H": 1.2}}, "ground_state": {"method": "r²SCAN+U", "program": "our DFT code", "energy_above_hull_meV_per_atom": 8, "magnetic_order": "none"}, "notes_on_the_results": {"notes": ["The remaining notes are on the crystal's structure and ground state.", "The crystal lies 8 meV per atom above another structure of this formula, one from our own calculations in space group P2_1/m."]}, "run_times": {"this_property": ["Our DFT code, r²SCAN+U single point with Bader charges (4 atoms, 1,323 k-points): 7 s on 4 vCPUs (AMD EPYC)."]}}